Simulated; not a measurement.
{"formula": "CuZnTe2", "space_group": "I-42d", "property": "electric field gradients and quadrupole couplings", "method": {"name": "r²SCAN+rVV10", "program": "dft", "known_error": "In our tests on 74 crystals, 83 quadrupole couplings of various elements lay typically 10% from the measured ones, and within 25% four times in five, though small ones can be far off."}, "notes": ["The gradients are for atoms at rest. Vzz is the tensor's principal value of largest size. A coupling is the size of eQVzz/h, for the isotope's tabulated quadrupole moment Q (Stone, IAEA, INDC(NDS)-0833, 2021).", "Spin–orbit coupling is left out, which can move the gradients at and beside Te. In our tests it moved some heavy elements' by next to nothing, and Bi's in Bi₂Se₃ by over half."], "caution": "Some of these results are doubtful; see the notes after them.", "structure": {"cell": {"a": 5.94, "c": 11.884}, "sites": [["Cu", "4a", 0, 0, 0], ["Zn", "4b", 0, 0, 0.5], ["Te", "8d", 0.237, 0.25, 0.125]], "relaxed_in": "r²SCAN+rVV10", "starting_structure": "a calculated one from the Alexandria database"}, "values": {"sites": {"Cu": {"Vzz_1e21_V_per_m2": -0.06, "asymmetry": 0.0, "Vzz_axis": "along c", "isotope": "63Cu", "quadrupole_coupling_size_MHz": 0.344, "highest_NQR_line_MHz": 0.172}, "Zn": {"Vzz_1e21_V_per_m2": 0.1, "asymmetry": 0.0, "isotope": "67Zn", "quadrupole_coupling_size_MHz": 0.285, "highest_NQR_line_MHz": 0.085}, "Te": {"Vzz_1e21_V_per_m2": -2.75, "asymmetry": 0.96}}}, "ground_state": {"method": "r²SCAN+rVV10", "program": "dft", "energy_above_hull_meV_per_atom": 51, "magnetic_order": "none"}, "notes_on_the_results": {"notes": ["At Cu, a coarser mesh of k-points changes the gradient by 35%.", "By Löwdin's projections, Cu's d orbitals hold 9.73 electrons, and dxy + dx²−y² − (dxz + dyz)/2 − dz² is 0.00, with z along the axis of Vzz. These counts move charge from anions to cations, so they compare only between sites with like neighbours, and to about 0.03 electron. A positive imbalance makes Vzz more positive, but uneven p orbitals, which aren't counted, often outweigh it.", "At Zn and Te, a coarser mesh of k-points may change the gradient by up to a quarter, or by 0.04 × 10²¹ V/m² where it is small.", "Where the asymmetry is near 1, Vzz's sign and axis say little."]}, "run_times": {"this_property": ["r²SCAN+rVV10 single point with electric field gradients, 2 runs (8 atoms): 17 s (972 k-points) and 31 s (2,025 k-points) on 16 vCPUs.", "r²SCAN+rVV10 single point (8 atoms, 432 k-points): 48 s on 4 vCPUs (Intel Xeon).", "Together these used 16 vCPU-minutes."]}}